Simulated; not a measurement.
{"formula": "InVO4", "space_group": "Cmcm", "property": "an insulator's quasiparticle gap, as photoemission measures it", "method": {"name": "G₀W₀, starting from the crystal as relaxed in r²SCAN", "program": "dft", "settings": {"start": "PBE"}, "as_run": ["G₀W₀ from PBE, by the DFT code, on the structure that r²SCAN relaxed in the DFT code, with the screening's full dependence on frequency and without spin–orbit coupling or phonons."], "by_quantity": ["band gap, least direct gap: G₀W₀ from PBE"], "in_general": "One step of many-body perturbation theory corrects a starting functional's band edges for screened exchange and correlation. Excitons, phonons and spin–orbit coupling, which usually lower absorption edges, are left out. Started from r²SCAN it averaged 0.1 eV above 24 simple solids' measured gaps, and started from HSE06 0.3, scattering by 0.2. Those tests extrapolated the basis, where this calculation takes the DFT code's correction for it, and their errors needn't hold where compact d or f levels form a band edge. The DFT code calculates the quasiparticle levels. Our own scripts extrapolate them in k-points, apply the DFT code's correction for the incomplete basis, interpolate the corrections onto the crystal's denser bands, and for heavy atoms may estimate spin–orbit coupling from its effect in r²SCAN.", "caveats": ["One step of GW depends on its start. From PBE it usually leaves gaps too narrow, most with shallow filled d levels, or where it more than doubles PBE's gap."]}, "notes": ["G₀W₀ from PBE, by the DFT code, on the structure that r²SCAN relaxed in the DFT code, with the screening's full dependence on frequency and without spin–orbit coupling or phonons."], "caution": "Some of these results are doubtful; see the notes after them.", "structure": {"cell": {"a": 5.745, "b": 8.523, "c": 6.645}, "sites": [["In", "4a", 0, 0, 0], ["V", "4c", 0, 0.3599, 0.25], ["O", "8f", 0, 0.248, 0.0458], ["O", "8g", 0.2431, 0.9752, 0.25]], "relaxed_in": "r²SCAN", "starting_structure": "a measured one from the Crystallography Open Database"}, "values": {"band_gap_by_G₀W₀_from_PBE_in_eV": 5.08, "least_direct_gap_by_G₀W₀_from_PBE_in_eV": 5.08, "excess_of_the_least_direct_gap_over_the_band_gap_by_G₀W₀_from_PBE_in_eV": 0}, "notes_on_the_results": {"notes": ["Band gap by G₀W₀: 5.08 eV, direct, at the zone-boundary point k = (0, 1, 0). Other k-points, in another valley or along a flat band, lie so near an edge in energy that whether the gap is direct is too close to tell. Taken at face value, the valence band is 0.02 eV lower at Γ than at the zone-boundary point k = (0, 1, 0), and the conduction band is about as high at a point near k = (0.25, 1, 0) as at the zone-boundary point k = (0, 1, 0). Here k is in the reciprocal axes of the conventional cell.", "In PBE, G₀W₀'s two edge states lie 3.17 eV apart. With bare exact exchange in place of PBE's exchange and correlation they would lie 14.9 eV apart, so screening takes back 9.9 eV. The quasiparticles' weights Z are 0.74 at the top and 0.76 at the bottom.", "Convergence: 64 k-points, with the screening and the empty bands cut off at 100 eV, give an unconverged 5.23 eV between the final edge states. Extrapolating the mesh, from 32 and 64 points, changes that by −0.01 eV. The DFT code's own correction for the incomplete basis, taken from two further runs on that finer mesh, one without it and one with it and with the program's own choice of bands and screening cutoff, changes those states' separation by −0.15 eV. The numerical error is about ±0.25 eV, mostly from the basis. That error's share from the basis isn't measured for this crystal, but is taken as 40% of the correction, and at least 0.25 eV.", "The compact d levels of V converge very slowly with the basis in GW, so where they form a band edge, the gap rests on the DFT code's correction for that basis, and may be off by a few tenths of an eV. But its accuracy isn't established for V, where the error may be larger. Spin–orbit coupling changes r²SCAN's gap by under 0.02 eV."], "on_the_method": {"caveats": ["The compact d levels of V converge very slowly with the basis in GW, so where they form a band edge, the gap rests on the DFT code's correction for that basis, and may be off by a few tenths of an eV. But its accuracy isn't established for V, where the error may be larger.", "The numerical error is about ±0.25 eV, mostly from the basis. That error's share from the basis isn't measured for this crystal, but is taken as 40% of the correction, and at least 0.25 eV."], "uncertainty_of_the_calculation": {"band gap": "0.25 eV"}}}, "run_times": {"this_calculation": ["G₀W₀@PBE quasiparticle energies with their ground state (12 atoms, 32 k-points, 419 bands, 100 eV screening cutoff): 12 min on 4 vCPUs (Intel Xeon).", "G₀W₀@PBE quasiparticle energies with their ground state (12 atoms, 64 k-points, 419 bands, 100 eV screening cutoff): 4.4 min on 16 vCPUs (AMD EPYC).", "G₀W₀@PBE quasiparticle energies without the basis correction, with their ground state (12 atoms, 64 k-points, 419 bands, 100 eV screening cutoff): 2.2 min on 4 vCPUs (Intel Xeon).", "G₀W₀@PBE quasiparticle energies with the basis correction, with their ground state (12 atoms, 64 k-points, 290 bands, 100 eV screening cutoff): 2.2 min on 4 vCPUs (Intel Xeon).", "r²SCAN single point with band energies (12 atoms, 60 k-points, bands at 12 k-points): 7 s on 4 vCPUs (Intel Xeon).", "r²SCAN+SOC single point with band energies (12 atoms, 60 k-points, with a search for the band edges over many further k-points): 13 s on 16 vCPUs (Intel Xeon).", "Together these used 2.3 vCPU-hours."]}}